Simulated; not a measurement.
{"formula": "Hf3Se4", "space_group": "P6_3/m", "property": "optical response and colour of a metal", "method": {"name": "r²SCAN", "program": "dft", "known_error": "In our tests on 21 metals, its reflectance near 633 nm missed the measured one by 4 percentage points in the median, but by 19 to 28 in copper, TiN and AuAl₂, and in an earlier test by 38 in VN."}, "notes": ["The spectrum is that of independent particles, without local fields or spin–orbit coupling. The free electrons' damping isn't calculated, but taken as 0.1 eV. The transitions between bands are smeared by 0.1 eV, and their lifetimes, which would smooth peaks and dips, are left out.", "A reflectance is a flat surface's at normal incidence, and the colour is that of its mirror reflection in daylight. They and ε are means over polarisations. The film is free-standing and has that mean ε, and the sunlight is AM1.5G. The sphere is far smaller than the wavelength, and a value for a range is a mean over photon energy. The dip is the lowest clear local minimum from 390 to 750 nm, and its place is only rough.", "The lowest plasmon is taken as the first energy at which ε₁ rises through zero with an ε₂ under 2, or under 5 if that zero is sharp. The strongest peak of energy loss can lie far higher. Over 8 eV ε₁ often grazes zero, so the plasmon can be many eV wide, and another zero could have counted. Its energy hasn't been tested against measurement."], "caution": "The crystal's structure or ground state is in some doubt; see the notes after the results.", "values": {"unscreened_plasma_energy_of_free_electrons_eV": 2.03, "least_unscreened_plasma_energy_over_polarisations_eV": 1.72, "polarisation_of_plasmon_and_onset": "across c", "lowest_plasmon_eV": 19.76, "interband_onset_eV": null, "reflectance_percent": {"450 nm": 27, "550 nm": 23, "633 nm": 31, "650 nm": 33}, "permittivity_at_633_nm": {"ε1": 0.46, "ε2": 5.7}, "dip_in_reflectance": {"wavelength_nm": 540, "reflectance_percent": 23}, "interband_ε2": {"0.5 eV": 32, "0.75 eV": 30, "1 eV": 26, "1.25 eV": 25, "1.5 eV": 11, "2 eV": 5.5, "3 eV": 5.5, "5 eV": 6.5}, "colour_CIELAB": {"L*": 57, "a*": 7, "b*": -2, "C*": 8}, "sunlight_absorbed_by_an_opaque_piece_percent": 56, "daylight_through_a_10_nm_film_percent": 60, "width_of_hyperbolic_range_eV": 0.0, "absorption_of_a_small_sphere_in_water_um2_per_um3": {"400 to 700 nm": 20, "700 to 1350 nm": 11}, "mean_interband_ε2_from_800_to_2500_nm": 25}, "structure": {"cell": {"a": 10.305, "c": 3.704}, "sites": [["Hf", "6h", 0.4882, 0.1289, 0.25], ["Se", "2c", "1/3", "2/3", 0.25], ["Se", "6h", 0.3494, 0.2978, 0.25]], "relaxed_in": "r²SCAN", "starting_structure": "a guess, made by putting other elements into another crystal's structure, and relaxing or resizing it with learned potentials"}, "ground_state": {"method": "r²SCAN", "program": "dft", "energy_above_hull_meV_per_atom": 43, "magnetic_order": "none"}, "notes_on_the_results": {"notes": ["The free electrons' plasma energy is 2.03 eV (2.2 across c and 1.7 along c). The plasmon is given for light polarised across c, where the crystal conducts best. That polarisation's ε₁ first rises through zero at 0.54 eV, but with an ε₂ of 24 that is too damped to count as a plasmon. The lowest zero that is sharp, or has little loss, is the plasmon at 19.76 eV.", "Up to 8 eV, the mean ε₂ of the transitions between bands has a local peak of 6.4 at 3.4 eV. For light polarised across c, the ε₂ of the transitions between bands is already over 1 at 0.3 eV, the lowest energy that is looked at, so no onset is given. A clear window, in which it stays under 1 just above the plasmon, is looked for only where the plasmon lies under 5 eV.", "At 633 nm, depending on the polarisation, it reflects 29% across c and 35% along c, a contrast of 6 points.", "Between 0.5 and 5 eV, a small sphere of it in water absorbs with its most prominent peak at 1.80 eV, where its cross-section for each volume is 28 μm² per μm³ and ε is −1.7 + 5.4i for the polarisation that absorbs most. The sphere's plasmon needs ε₁ near −3.5 and a small ε₂.", "From 0.70 eV to 1.16 eV, ε₁ is negative for one polarisation and positive for another, and that is the widest of several such stretches. But to count as hyperbolic it has to be larger in size than ε₂ in both, and no such range is 0.05 eV wide. Within that stretch it comes nearest at 1.03 eV, where ε is 14 + 31i across c and −9.7 + 22i along c.", "The remaining notes are on the crystal's structure and ground state.", "Learned potentials relaxed some other structures of this formula and put them higher, and DFT didn't calculate them, so one may still be lower."]}, "run_times": {"this_property": ["r²SCAN single point with independent-particle optics (14 atoms, 300 k-points, 125 empty bands, k·p interpolation between the k-points): 2.7 h on 16 vCPUs (AMD EPYC)."]}}